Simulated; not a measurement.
{"formula": "CuBe", "space_group": "Pm-3m", "property": "vacancy", "of": {"defect": "Cu vacancy", "charge": 0}, "method": {"name": "r²SCAN supercell, relaxed in a fixed cell", "program": "dft", "known_error": "In 25 pure metals the vacancy's energy was 0.3 eV from the measured one on average and up to 1.1 eV off; no alloy or metallic compound was checked, and of magnetic compounds only two oxides, whose O vacancies were 0.3 and 0.9 eV too high."}, "notes": ["It is in a supercell of 64 atoms that repeats every 9.3 Å.", "In the compound the chemical potential of Cu is at most its element's, and wherever it is lower, the vacancy costs less by as much."], "caution": "Some of these results are doubtful; see the notes after them.", "structure": {"cell": {"a": 2.673}, "sites": [["Cu", "1a", 0, 0, 0], ["Be", "1b", 0.5, 0.5, 0.5]], "relaxed_in": "r²SCAN", "starting_structure": "a measured one from the Crystallography Open Database"}, "values": {"formation_energy_with_its_atom_put_in_its_element_eV": 1.18, "the_same_with_no_atom_moved_eV": 1.47, "element_as": "fcc Cu (space group Fm-3m)", "change_of_net_moment_muB": 0.0}, "ground_state": {"method": "r²SCAN", "program": "dft", "energy_above_hull_meV_per_atom": 0, "magnetic_order": "none"}, "notes_on_the_results": {"notes": ["The energy with no atom moved is rough, since it adds the gain by relaxing as found on the relaxation's coarser k-points.", "Relaxing moves the nearest atoms: 8 Be by 0.15 Å inwards; 6 Cu by 0.07 Å outwards.", "The final run's finer k-points lowered the vacancy's energy by 0.17 eV, which is included. A learned potential (PET-OMat) gave DFT its first guess, and found no other low minimum by pushing the atoms around this vacancy."]}, "run_times": {"this_property": ["The learned potential PET-OMat, relaxations of a supercell with a vacancy (63 atoms, 1 defect position): 36 s on 16 vCPUs (AMD EPYC).", "r²SCAN relaxation in a fixed cell, 2 runs (3×3×3 k-mesh, 4 steps): 18 s (64 atoms) and 48 s (63 atoms) on 4 vCPUs.", "r²SCAN single point, 5 runs: from 3 s (2 atoms, 864 k-points) to 44 s (63 atoms, 3×3×3 k-mesh, spin-polarised) on 4 vCPUs, summing to 90 s.", "r²SCAN single point (63 atoms, 7×7×7 k-mesh): 14 s on 16 vCPUs (AMD EPYC).", "Together these used 24 vCPU-minutes.", "Its runs, timed or not, include those on the perfect crystal, but not any shared ones behind its element's energy."]}}